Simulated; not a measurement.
{"formula": "SrAg2CuF6", "space_group": "P2_1/c", "property": "band gap and magnetic moments under pressure", "method": {"name": "r²SCAN, from cells of slightly less and more volume with the shape and atoms relaxed, at 0 K", "program": "dft", "known_error": "In our tests of r²SCAN on nine mostly stiff crystals without moments, the gap's dE/d ln V was on average 1.0 eV from the measured one and its dE/dP 7 meV per GPa, though a soft crystal's error per GPa can be many times that, and those tests say nothing of a magnet's slopes."}, "notes": ["The remaining notes are on the crystal's structure and ground state.", "r²SCAN can choose the wrong magnetic order, or give one to a crystal that really has none."], "caution": "The crystal's structure or ground state is in some doubt; see the notes after the results.", "structure": {"cell": {"a": 5.783, "b": 5.82, "c": 10.099, "beta": 120.03}, "sites": [["Ag", "4e", 0.2803, 0.0501, 0.759], ["Sr", "2a", 0, 0, 0], ["Cu", "2d", 0.5, 0, 0.5], ["F", "4e", 0.1259, 0.0695, 0.2616], ["F", "4e", 0.3093, 0.6857, 0.0699], ["F", "4e", 0.3975, 0.2308, 0.07]], "relaxed_in": "r²SCAN", "starting_structure": "a calculated one from the Alexandria database"}, "values": {"gap_slope_with_pressure_meV_per_GPa": -53.6, "gap_slope_with_log_volume_eV": 3.44, "least_direct_gap_slope_with_log_volume_eV": 3.36, "log_moment_slope_with_log_volume": 0.1, "hydrostatic_bulk_modulus_GPa": 64.1}, "ground_state": {"method": "r²SCAN", "program": "dft", "energy_above_hull_meV_per_atom": 72, "band_gap_eV": 1.43, "magnetic_order": "ferromagnetic", "kind_of_order_is_decided_in_this_method": false}, "notes_on_the_results": {"notes": ["With 2% less and more volume (steps of 0.02 in ln V), and the shape and atoms relaxed, in the same magnetic order, the pressure changes by +1.36 and −1.20 GPa, which is a bulk modulus of 64.1 GPa. Each 1% of volume changes a by 0.21%, b by 0.18% and c by 0.48%, and the angles too.", "The r²SCAN gap changes by −69 meV when squeezed and by +69 meV when stretched, so dE/d ln V is 3.44 eV and dE/dP is −53.6 meV per GPa.", "The least direct gap changes by −67 meV when squeezed and by +67 meV when stretched, so its dE/d ln V is 3.36 eV and its dE/dP is −52.4 meV per GPa.", "The integral of the spin density's size, which is 0.11 μB per atom, changes by −0.21% when squeezed and by +0.20% when stretched, so d ln m/d ln V is 0.10. The net moment doesn't change.", "The remaining notes are on the crystal's structure and ground state.", "The magnetic order is undecided, since the lowest states are too close to rank with confidence.", "The gap depends on the order: in r²SCAN and on the same k-points, another state, with opposed spins and no net moment, has a gap that is 0.08 eV wider.", "Without a U, the gap in r²SCAN of a compound with moments on an open d shell can be several times too narrow."]}, "run_times": {"this_property": ["r²SCAN relaxation in a fixed cell, 9 runs (20 atoms, 140 k-points, spin-polarised): from 37 s to 96 s (both of those: 4 steps) on 16 vCPUs, summing to 9.6 min.", "r²SCAN single point with band energies, 3 runs (20 atoms, 140 k-points, spin-polarised): from 29 s (bands at 46 k-points) to 33 s (bands at 83 k-points) on 16 vCPUs, summing to 92 s.", "Together these used 3.0 vCPU-hours."]}}